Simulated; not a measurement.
{"formula": "Ge", "space_group": "Fd-3m", "property": "point defect", "of": {"defect": "Cr on Ge's site"}, "method": {"name": "HSE06 supercell at one k-point, with the atoms relaxed from where r²SCAN left them after a search in PBEsol, and corrected for its size, with r²SCAN's changes of energy in a larger supercell of 128 atoms", "program": "VASP 6.6.1, with our DFT code for the band gap and the permittivities, our DFT code for the step to the valence-band top, and pydefect 0.10.1 for the correction", "known_error": "Twelve levels of V to Ni in five semiconductors, none an oxide or halide, lay 0.2 eV too near the valence band on average and up to 0.75; those tests had no larger supercell and no relaxation in the hybrid. This method failed a later check on impurities in Ge, which was that check's only host with a gap under 1 eV. It missed 9 of 19 measured levels, and we allowed at most a fifth. With each missed one put at a band edge, it was off by 31% of the gap on average, and a guess of mid-gap by 24%. That leaves out 11 more, which it hadn't settled or hadn't been run for. This method failed a later check on 3d metals on a host atom's site, though it would have passed without the cases in Ge. It missed 10 of 29 measured levels, and we allowed at most a fifth. With each missed one put at a band edge, it was off by 22% of the gap on average, and a guess of mid-gap by 22%. That leaves out 16 more, which it hadn't settled or hadn't been run for. Of the 14 in hosts other than Ge it missed 1, and was off by 9%, against that guess's 22%. Any check of this hybrid's levels against measurement, here or in the notes, used r²SCAN's step from the supercell's highest filled level to the valence-band top. None was repeated with the hybrid's own step, which is used here. That step is calculated in our DFT code, and is taken to be the same in VASP."}, "notes": ["Where Cr has a partly filled d or f shell, its levels are less sure, since its starting structures and spins come from semilocal functionals, and a hybrid too can misplace such a shell.", "Only the nearest neighbours are listed, so longer bonds may be left out."], "caution": "Some of these results are doubtful; see the notes after them.", "structure": {"origin_choice": 2, "cell": {"a": 5.673}, "sites": [["Ge", "8a", 0.125, 0.125, 0.125]], "relaxed_in": "r²SCAN", "starting_structure": "a measured one from the Crystallography Open Database"}, "values": {"host_band_gap_eV": 0.77, "stable_charges": [0, -1], "further_charges_may_be_stable": true, "transition_levels": [{"charges": "0/-1", "above_valence_band_eV": 0.26, "below_conduction_band_eV": 0.5}], "capture_of_a_carrier": {"charge_before": 0, "captures": "electron", "zero_phonon_line_eV": 0.5, "relaxation_energy_eV": 0.13, "mean_phonon_energy_meV": 20, "huang_rhys_factor": null, "classical_barrier_to_nonradiative_capture_eV": null, "emission_peak_if_radiative_eV": 0.37, "emission_width_at_300_K_eV": 0.2}}, "measured": ["Measured on Ge (Fd-3m): defect level above the valence band 0.048 eV (single crystal, for Cr, substitutional, acceptor, 0/-, Poole-Frenkel corrected, DLTS).", "Measured on Ge (Fd-3m): defect level above the valence band 0.048 eV (single crystal, for Cr, substitutional, acceptor 0/-, corrected for Poole-Frenkel effect, DLTS).", "Measured on Ge (Fd-3m): defect level above the valence band 0.12 eV (for Cr, 300 K, acceptor)."], "ground_state": {"method": "r²SCAN", "program": "our DFT code", "energy_above_hull_meV_per_atom": 0, "magnetic_order": "none"}, "notes_on_the_results": {"notes": ["Charges from +2 to −2 were calculated, in a supercell of 54 atoms whose images lie 12.0 Å apart. There, at one mean-value k-point, away from Γ, VASP relaxed 28 defect structures with PBEsol, and then, with r²SCAN, the best at each charge that the defect held. A relaxation stops, often at its first step in the second functional, once it is predicted to gain under 4 meV more in the first or 8 meV in the second, and that gain is counted. One that runs out of steps may have up to 50 meV left. The size correction (after Kumagai and Oba) uses a static permittivity of 17.5. Across a direct gap of only 0.37 eV that permittivity may be too large, and so the correction too small.", "VASP then relaxed the perfect cell and seven of the defect's structures in HSE06, on the same lattice. The perfect cell's atoms hardly moved. The valence-band top is the perfect cell's highest level, moved by HSE06's own step from its k-point to the true top, and the gap of 0.8 eV is HSE06's by our DFT code. The step from the perfect cell's highest filled level to the valence-band top is 0.30 eV, by two HSE06 runs in our DFT code on r²SCAN's structures: the perfect supercell at its one k-point, and the crystal's own cell on a k-mesh. Having only one k-point shifts that level, usually downwards through the exact exchange, and counting the step from it cancels that error.", "With r²SCAN, VASP also relaxed the states that are stable or nearly so in a larger supercell, of 128 atoms whose images lie 16.0 Å apart, and corrected them likewise. That changed their energies by −0.02 eV at 0, +0.04 eV at −1 and +0.06 eV at −2. HSE06 wasn't run in that cell, and its energies at those charges are given the same changes.", "As the Fermi level rises through the gap, the defect's charge goes from 0 to −1. (0/−1) lies 0.26 eV above the valence-band top and 0.50 eV below the conduction-band bottom. No positive state was found to be stable in the gap.", "Counting from the valence-band top, the study from r²SCAN's energies, in the same gap, has (0/−1) at 0.31 eV.", "At a charge of 0, with two unpaired electrons and 75% of the atoms' spin on one Cr, it has 4 Ge at 2.48 Å, where Ge had 4 Ge at 2.46 Å. At a charge of −1, with three unpaired electrons and 83% of the atoms' spin on one Cr, it has 4 Ge at 2.45 Å, where Ge had 4 Ge at 2.46 Å.", "In HSE06 some of the charge is in a band at a charge of +2, so that state is left out.", "The defect's own relaxation in HSE06 gained 0.03 eV at +1, 0.02 eV at 0, 0.01 eV at −1 and 0.01 eV at −2.", "At a charge of 0 the defect can capture an electron from the conduction-band bottom, which frees 0.50 eV. The atoms then move, by 3.1 amu^½ Å in mass-weighted distance, and give 0.13 eV to phonons, so the emission peaks at 0.37 eV. By the forces that set off that motion, the phonons' mean energy is 20 meV. That makes the band 0.12 eV wide at half its height in the cold, and 0.20 eV at 300 K. The classical barrier to capture and the Huang–Rhys factor are too sensitive to the small forces that were left on the initial structure to be given. Any error in HSE06's gap passes into these energies. Stiff modes rule the phonons' mean energy, so a Huang–Rhys factor made from it would be a lower bound. This isn't the light of a transition within Cr's own d or f shells, which wasn't calculated. In our one test, HSE06 put the emission of C in GaN 0.6 eV too low.", "The remaining notes are on the crystal's structure and ground state.", "In r²SCAN, a gap as narrow as this crystal's is often half the real one, or less."]}, "run_times": {"this_property": ["Our DFT code, r²SCAN single point (2 atoms, 6×6×6 k-mesh): 4 s on 4 vCPUs (Intel Xeon).", "Our DFT code, HSE06 single point with band energies (2 atoms, 7×7×7 k-mesh, bands at 3 k-points): 10 s on 16 vCPUs (AMD EPYC).", "Our DFT code, r²SCAN single point with band energies (2 atoms, 7×7×7 k-mesh, bands at 4 k-points): 5 s on 4 vCPUs (Intel Xeon).", "Our DFT code, r²SCAN DFPT Γ-point phonons, permittivity and Born charges with their ground state (2 atoms, 9×9×9 k-mesh, further k-points of its own for the field's response): 20 s on 4 vCPUs (Intel Xeon).", "pydefect, finite-size charge corrections, 37 runs: 1 to 3 s each on 4 vCPUs (AMD EPYC), summing to 78 s.", "Our DFT code, HSE06 single point of the perfect supercell for the step to the valence-band top (54 atoms, 1 k-point): 22 s on 16 vCPUs (Intel Xeon).", "Our DFT code, HSE06 single point with band edges for the step to the valence-band top (2 atoms, 576 k-points): 7 s on 16 vCPUs (Intel Xeon).", "Its runs, timed or not, include those on the perfect crystal, and the semilocal search for the defect's structures."]}}